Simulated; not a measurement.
{"formula": "Fe2AlO4", "space_group": "Fd-3m", "property": "magnetic ground state among collinear orders", "method": {"name": "r²SCAN", "program": "dft", "known_error": "On oxides and halides that come out as metals without a U in our tests, it told rightly whether a magnet has a net moment or is an antiferromagnet in 25 of 44, and gave moments to 32 of 38 that have no magnetic order. Its competing phases and elements may have used any of our builds. Put on one zero, their energies agreed within 0.13 meV per atom in nine of ten, but about one magnetic run in fifty ended in another state."}, "notes": ["The moments are spins alone, and a site's is that within a sphere whose radius is about 0.4 of its atom's shortest bond.", "Without a U, r²SCAN can turn an insulating oxide or halide with moments into a metal.", "r²SCAN can give a metal moments that are too large, or that the real one lacks, and can choose the wrong order.", "r²SCAN puts the magnetic metals Cr, Fe and Co too low in energy beside many of their compounds, so this crystal's energy above the hull may be too high."], "caution": "Some of these results are doubtful; see the notes after them.", "values": {"magnetic_order": "ferromagnetic", "kind_of_order_is_decided_in_this_method": true, "net_moment_μB_per_formula_unit": 9.0, "magnetisation_T": 1.49, "site_moments_μB": {"Fe": 3.75, "O": 0.22}, "spin_polarisation_at_fermi_level_percent": -100, "whole_band_gap_of_the_insulating_spin_eV": 3.52, "list_of_orders": [{"order": "parallel spins", "energy_meV_per_magnetic_atom": 0}, {"order": "spins opposed in 1/4 of the Fe–Fe pairs at 2.92 Å and half at 5.06 Å", "energy_meV_per_magnetic_atom": 27}, {"order": "spins opposed in 1/3 of the Fe–Fe pairs at 2.92 Å and 2/3 at 5.06 Å", "energy_meV_per_magnetic_atom": 29}, {"order": "spins opposed in 2/3 of the Fe–Fe pairs at 2.92 Å and 2/3 at 5.06 Å", "energy_meV_per_magnetic_atom": 44}]}, "structure": {"origin_choice": 2, "cell": {"a": 8.266}, "sites": [["Fe", "16c", 0, 0, 0], ["Al", "8b", 0.375, 0.375, 0.375], ["O", "32e", 0.2503, 0.2503, 0.2503]], "relaxed_in": "r²SCAN", "starting_structure": "a calculated one from the Materials Project"}, "ground_state": {"method": "r²SCAN", "program": "dft", "energy_above_hull_meV_per_atom": 65}, "notes_on_the_results": {"notes": ["By their coarse meshes of k-points, the list's energies can be several meV off.", "The polarisation is averaged over about 0.1 eV, and is negative since it favours the minority spin.", "In r²SCAN+U the crystal comes out antiferromagnetic instead.", "This is the lowest state found from six collinear starts. The list's distances and energies, per Fe, are from rougher runs with fewer k-points, on the structure relaxed from parallel spins. With the two compared states relaxed and with the full k-points, the best other state lies 22 meV per Fe higher. The list leaves out further states, from +64 up.", "The Fe ions lie on a symmetry axis and, by a rough count from the net moment, may have their d level partly filled, and no run started from a Jahn–Teller distortion that alternates from ion to ion. So r²SCAN could have missed a gap that needs such a distortion, or an order of the orbitals or charges.", "It is a half-metal, with its gap in the majority spin."]}}